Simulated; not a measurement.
{"material": "amorphous SiO₂/largely crystalline HfO₂ with an oxide layer of 75% Lu and 25% La", "family": "dipole layers between amorphous silica and largely crystalline hafnia", "design": {"dopant": "La", "codopant": "Lu", "share": 75}, "added_cations_1e14_per_cm2": {"La": 1.81, "Lu": 5.44}, "method": "Learned potentials made this structure. NEP89 quenched the two films, and PET-MAD relaxed them, and then, with every mass set to 25 u, melted the middle of the stack at 5000 K, held it at 3200 K for 4.5 ps, cooled it to 1400 K in 9 ps and then to 100 K, and relaxed it. r²SCAN at 500 eV (PAW, Γ point, dipole correction) then relaxed it for up to 12 steps, towards 0.12 eV/Å. Atoms tagged 0 stayed where the potentials put them, and those tagged 2 moved as one body. The undoped stacks' and crystalline oxides' values were calculated beforehand in the DFT code, with the same PAW files. A threshold shift is the vacuum step of a blank, which is the same stack with a layer of HfO₂, less this stack's.", "check_against_measurements": "This method missed its check: for six elements, differences between mean shifts were 0.32 V off, where 0.25 was allowed and predicting no change gives 0.44. That supports a large change's direction, and not its size. The other quantities are unchecked. No measured shift was compared for Lu.", "limits": "There is no silicon channel, gate metal or fixed charge, and the layer was put at the interface by hand. The potentials have no explicit long-range electrostatics. PET-MAD's energies favour large dipoles more than r²SCAN's do, so it probably exaggerates differences between layers. The slab's free faces can set its gap. The melt's height is fixed by an assumed volume for each oxide, which the added thickness mostly repeats.", "note": "This is one small glass. Its step scatters from glass to glass by 0.6 to 1.2 V, depending on the layer, so only the mean of many is a prediction. A state's shares are as the DFT code divides it among the atoms, and another division would give other shares.", "zero_of_the_shifts": "The blank only adds HfO₂ to HfO₂, which should shift nothing, yet its vacuum step lies 0.26 ± 0.05 V from that of the stack with no layer, for an unknown cause. So the zero of these shifts is unsure by about that much, and those from the blank were mostly more negative than the measured ones.", "threshold_shift_of_all_cells_V": {"mean": -0.294, "standard_error": 0.073, "cells": 128, "mean_from_the_stack_with_no_layer": -0.029}, "r2SCAN": {"vacuum_step_hafnia_less_silica_eV": -0.925, "slab_gap_eV": 4.009, "highest_filled_state_shares": {"Si": 0.02, "O": 0.9, "Hf": 0.0, "Lu": 0.07, "La": 0.0}, "lowest_empty_state_shares": {"Si": 0.01, "O": 0.1, "Hf": 0.04, "Lu": 0.01, "La": 0.85}, "threshold_shift_V": -0.941, "largest_force_left_eV_per_angstrom": 0.051, "dopants": {"La": {"effective_coordination_number": 4.52, "oxygen_bond_angstrom": 2.404, "share_of_its_oxygens_on_Si": 0.33, "share_of_its_oxygens_on_Hf": 0.78}, "Lu": {"effective_coordination_number": 5.32, "oxygen_bond_angstrom": 2.207, "share_of_its_oxygens_on_Si": 0.68, "share_of_its_oxygens_on_Hf": 0.48}}, "Si_O_Si_bridges": 39, "oxygens_on_one_Si": 18, "O_O_bonds": 0}, "structure_from_the_learned_potentials": {"cell_angstrom": [10.5, 10.5, 29.0], "elements": "Si O O O O Si O Si O O O O O O O O Si O O O O Si Si O Si Si Si Si O O O O O O O O O Si O O O Si Si O O O Si O Si Si Si Si O O Si O O O O O O O Si Si O O Si Si O Si O O O O O O O Hf O O O O O O Hf Hf Hf Hf Hf Hf Hf O O Hf Hf Hf Hf Hf Hf Hf Hf Hf Hf O O O O O Hf O O O Hf O O Hf O O O O O O O O O O O O O Hf O O Hf O O O O O Hf O O O O O Lu La O O O O O O Lu La O Lu O Lu Lu Lu O O O O", "tags": "00000110011001011111111110001000100000011011111001110100100101001111111022111212111212111222212111111221221221112122111222122212221122221112211211111111111111111111", "positions_angstrom": [[9.438, 1.567, 7.226], [3.667, 6.087, 7.385], [10.252, 8.343, 5.605], [7.912, 2.169, 7.379], [0.241, 3.894, 8.507], [0.03, 9.259, 11.619], [3.811, 9.104, 18.257], [0.986, 3.529, 7.134], [6.335, 0.138, 7.14], [6.13, 4.364, 10.548], [3.54, 8.274, 14.013], [3.45, 8.221, 8.908], [4.907, 9.695, 5.248], [1.787, 1.972, 10.464], [9.073, 8.654, 8.105], [3.388, 4.906, 10.105], [2.212, 4.837, 11.263], [7.948, 0.444, 14.068], [0.695, 4.954, 10.702], [6.717, 10.393, 10.864], [10.304, 0.31, 11.042], [4.92, 5.432, 10.489], [9.086, 9.846, 14.488], [1.569, 8.98, 11.98], [10.017, 4.857, 9.575], [6.342, 1.71, 7.495], [2.511, 9.424, 8.318], [1.383, 8.343, 5.809], [4.014, 6.613, 19.199], [2.467, 2.821, 7.256], [5.47, 8.047, 7.189], [5.261, 2.635, 6.679], [7.151, 2.246, 11.431], [9.355, 0.16, 6.445], [1.267, 4.969, 6.459], [10.402, 2.577, 6.37], [9.43, 6.233, 8.845], [3.481, 10.419, 5.66], [10.253, 1.352, 8.62], [1.717, 10.193, 9.435], [5.357, 6.407, 9.284], [2.72, 5.62, 6.139], [4.279, 8.979, 15.289], [8.774, 4.1, 10.33], [5.944, 1.78, 9.083], [5.008, 8.595, 11.05], [2.903, 1.894, 11.723], [7.583, 8.795, 5.86], [6.082, 9.27, 6.325], [6.003, 1.317, 10.639], [6.578, 8.772, 11.222], [8.944, 7.729, 9.412], [2.229, 6.995, 5.375], [10.299, 0.334, 15.042], [9.071, 9.065, 6.516], [2.196, 9.582, 5.09], [2.755, 3.513, 12.16], [1.453, 8.596, 7.415], [3.56, 4.339, 5.472], [7.492, 7.959, 10.066], [3.37, 10.364, 7.3], [10.021, 8.174, 10.553], [4.518, 7.212, 8.198], [3.714, 2.834, 6.159], [2.268, 5.363, 15.072], [8.584, 8.707, 15.482], [1.479, 6.75, 15.629], [7.461, 3.844, 11.264], [2.369, 0.995, 12.919], [0.734, 0.908, 9.834], [4.477, 1.567, 11.266], [3.457, 1.497, 5.229], [0.304, 9.872, 21.884], [3.808, 2.098, 22.092], [0.267, 3.445, 17.913], [1.008, 0.432, 18.07], [3.495, 1.324, 19.038], [7.307, 0.626, 23.472], [5.5, 3.671, 20.213], [7.303, 9.871, 21.885], [0.893, 7.854, 14.678], [9.054, 8.681, 20.319], [2.018, 3.464, 20.302], [5.555, 7.032, 23.903], [7.459, 4.525, 19.617], [3.806, 0.624, 23.471], [0.16, 9.77, 19.561], [7.446, 9.776, 19.723], [1.141, 3.993, 16.162], [2.055, 8.463, 22.368], [9.056, 3.216, 22.388], [9.054, 4.59, 23.857], [2.057, 1.776, 23.908], [7.053, 4.519, 14.662], [5.556, 8.462, 22.368], [2.239, 7.598, 18.593], [2.764, 0.904, 17.187], [5.338, 2.378, 18.451], [5.533, 7.603, 18.245], [3.554, 4.707, 19.737], [4.109, 10.149, 19.882], [7.305, 5.882, 23.482], [3.805, 5.883, 23.482], [5.618, 8.651, 20.188], [9.055, 7.031, 23.903], [5.554, 9.837, 23.835], [3.979, 3.815, 18.07], [2.053, 4.59, 23.857], [5.556, 3.214, 22.389], [5.657, 5.922, 14.438], [7.33, 8.586, 18.116], [2.084, 8.999, 20.191], [0.305, 5.882, 23.481], [2.326, 5.981, 12.363], [3.803, 4.622, 21.903], [0.306, 0.626, 23.471], [9.071, 3.357, 20.301], [0.312, 5.963, 16.496], [2.26, 2.377, 16.064], [0.304, 4.624, 21.901], [5.555, 4.59, 23.856], [7.306, 4.624, 21.902], [1.681, 5.8, 19.321], [0.306, 2.101, 22.092], [9.058, 9.835, 23.836], [2.054, 7.032, 23.901], [5.129, 7.946, 16.255], [3.806, 7.346, 22.086], [0.304, 7.345, 22.084], [9.056, 8.461, 22.368], [6.586, 5.962, 18.515], [0.266, 8.22, 18.323], [2.057, 3.214, 22.388], [9.056, 1.774, 23.91], [7.305, 7.345, 22.085], [7.307, 2.1, 22.093], [8.965, 0.429, 19.044], [7.248, 3.072, 18.219], [0.226, 4.414, 19.71], [5.558, 1.775, 23.91], [2.056, 9.837, 23.836], [5.526, 9.808, 14.683], [9.17, 5.61, 19.031], [3.801, 9.871, 21.883], [8.998, 7.009, 17.329], [9.374, 2.135, 13.417], [10.262, 3.304, 15.04], [7.892, 4.259, 12.792], [3.059, 9.978, 15.77], [5.328, 3.331, 14.202], [9.813, 9.373, 13.068], [7.924, 6.028, 15.679], [1.618, 9.75, 14.096], [9.261, 1.827, 17.233], [7.696, 2.687, 15.377], [3.959, 4.944, 13.726], [5.907, 0.681, 19.583], [5.977, 1.404, 14.887], [6.794, 7.772, 14.631], [3.389, 7.825, 11.982], [4.806, 6.032, 11.957], [2.538, 7.359, 16.682], [4.958, 1.377, 16.757], [7.14, 8.31, 12.652]]}, "structure_after_r2SCAN": {"cell_angstrom": [10.5, 10.5, 29.0], "elements": "Si O O O O Si O Si O O O O O O O O Si O O O O Si Si O Si Si Si Si O O O O O O O O O Si O O O Si Si O O O Si O Si Si Si Si O O Si O O O O O O O Si Si O O Si Si O Si O O O O O O O Hf O O O O O O Hf Hf Hf Hf Hf Hf Hf O O Hf Hf Hf Hf Hf Hf Hf Hf Hf Hf O O O O O Hf O O O Hf O O Hf O O O O O O O O O O O O O Hf O O Hf O O O O O Hf O O O O O Lu La O O O O O O Lu La O Lu O Lu Lu Lu O O O O", "tags": "00000110011001011111111110001000100000011011111001110100100101001111111022111212111212111222212111111221221221112122111222122212221122221112211211111111111111111111", "positions_angstrom": [[9.438, 1.567, 7.226], [3.667, 6.087, 7.385], [10.252, 8.343, 5.605], [7.912, 2.169, 7.379], [0.241, 3.894, 8.507], [0.042, 9.32, 11.591], [3.911, 9.608, 18.136], [0.986, 3.529, 7.134], [6.335, 0.138, 7.14], [6.154, 4.418, 10.537], [3.634, 8.486, 13.944], [3.45, 8.221, 8.908], [4.907, 9.695, 5.248], [1.821, 2.047, 10.394], [9.073, 8.654, 8.105], [3.418, 5.002, 10.079], [2.244, 4.94, 11.234], [8.052, 0.673, 13.965], [0.72, 5.004, 10.682], [6.769, 10.464, 10.808], [10.339, 0.38, 11.029], [4.956, 5.493, 10.472], [9.154, 10.043, 14.387], [1.588, 9.086, 11.948], [10.033, 4.87, 9.568], [6.342, 1.71, 7.495], [2.511, 9.424, 8.318], [1.383, 8.343, 5.809], [4.136, 7.094, 19.13], [2.467, 2.821, 7.256], [5.47, 8.047, 7.189], [5.261, 2.635, 6.679], [7.15, 2.317, 11.441], [9.355, 0.16, 6.445], [1.267, 4.969, 6.459], [10.402, 2.577, 6.37], [9.43, 6.233, 8.845], [3.481, 10.419, 5.66], [10.253, 1.352, 8.62], [1.741, 10.231, 9.421], [5.408, 6.431, 9.249], [2.72, 5.62, 6.139], [4.365, 9.245, 15.189], [8.809, 4.086, 10.316], [5.945, 1.824, 9.071], [5.04, 8.692, 10.948], [2.933, 2.009, 11.653], [7.583, 8.795, 5.86], [6.082, 9.27, 6.325], [6.031, 1.38, 10.628], [6.606, 8.848, 11.16], [8.965, 7.736, 9.412], [2.229, 6.995, 5.375], [10.402, 0.52, 14.868], [9.071, 9.065, 6.516], [2.196, 9.582, 5.09], [2.777, 3.612, 12.112], [1.453, 8.596, 7.415], [3.56, 4.339, 5.472], [7.514, 7.974, 10.056], [3.37, 10.364, 7.3], [10.055, 8.222, 10.522], [4.518, 7.212, 8.198], [3.714, 2.834, 6.159], [2.403, 5.666, 15.057], [8.633, 8.96, 15.435], [1.584, 7.034, 15.585], [7.485, 3.901, 11.249], [2.386, 1.135, 12.851], [0.765, 0.955, 9.817], [4.499, 1.644, 11.234], [3.457, 1.497, 5.229], [0.434, 10.382, 21.794], [3.938, 2.608, 22.003], [0.418, 3.826, 17.881], [1.154, 0.813, 17.959], [3.618, 1.782, 18.92], [7.437, 1.136, 23.383], [5.623, 4.131, 20.123], [7.433, 10.382, 21.796], [0.937, 8.06, 14.593], [9.172, 9.154, 20.237], [2.16, 3.939, 20.219], [5.685, 7.542, 23.814], [7.585, 4.982, 19.542], [3.936, 1.134, 23.382], [0.284, 10.207, 19.457], [7.57, 10.241, 19.634], [1.296, 4.286, 16.134], [2.185, 8.973, 22.279], [9.186, 3.726, 22.299], [9.184, 5.1, 23.768], [2.186, 2.286, 23.818], [7.147, 4.752, 14.609], [5.686, 8.972, 22.279], [2.348, 8.045, 18.506], [2.928, 1.201, 17.092], [5.444, 2.827, 18.344], [5.667, 8.052, 18.182], [3.688, 5.176, 19.644], [4.234, 10.62, 19.789], [7.434, 6.392, 23.393], [3.935, 6.393, 23.393], [5.731, 9.13, 20.096], [9.184, 7.541, 23.814], [5.684, 10.347, 23.746], [4.13, 4.306, 17.965], [2.183, 5.1, 23.768], [5.686, 3.724, 22.3], [5.718, 6.121, 14.426], [7.438, 9.062, 18.027], [2.211, 9.458, 20.099], [0.435, 6.392, 23.392], [2.359, 6.094, 12.318], [3.933, 5.132, 21.814], [0.436, 1.136, 23.382], [9.193, 3.825, 20.215], [0.43, 6.262, 16.474], [2.469, 2.724, 16.004], [0.434, 5.134, 21.812], [5.685, 5.101, 23.767], [7.436, 5.134, 21.813], [1.815, 6.255, 19.228], [0.436, 2.611, 22.003], [9.188, 10.345, 23.747], [2.184, 7.542, 23.812], [5.21, 8.244, 16.195], [3.935, 7.856, 21.997], [0.434, 7.855, 21.995], [9.186, 8.971, 22.279], [6.747, 6.443, 18.443], [0.374, 8.639, 18.242], [2.187, 3.725, 22.299], [9.186, 2.284, 23.821], [7.435, 7.855, 21.996], [7.437, 2.61, 22.004], [9.094, 0.879, 18.967], [7.358, 3.55, 18.121], [0.363, 4.874, 19.627], [5.688, 2.285, 23.821], [2.186, 10.347, 23.747], [5.625, 10.044, 14.571], [9.298, 6.046, 18.95], [3.93, 10.381, 21.794], [9.107, 7.383, 17.222], [9.53, 2.36, 13.391], [10.407, 3.528, 15.055], [7.947, 4.404, 12.737], [3.18, 10.3, 15.623], [5.448, 3.533, 14.109], [9.771, 9.406, 12.999], [8.04, 6.254, 15.607], [1.692, 9.941, 14.024], [9.306, 2.31, 17.196], [7.806, 2.928, 15.312], [4.045, 5.111, 13.708], [6.034, 1.152, 19.492], [6.113, 1.627, 14.8], [6.85, 7.971, 14.589], [3.423, 7.95, 11.931], [4.852, 6.14, 11.92], [2.621, 7.745, 16.597], [5.132, 1.735, 16.688], [7.148, 8.415, 12.6]]}, "run_times": ["melt and quench of 2 cells with the learned potential PET-MAD, 64 runs (164 atoms): 2,063 to 4,478 s each on 4 vCPUs (AMD EPYC, Intel Xeon).", "r²SCAN relaxation, 128 runs (164 atoms): 134 to 1,118 s each on 16 vCPUs (AMD EPYC, Intel Xeon).", "HSE06 single point, 4 runs (164 atoms): 460 to 933 s each on 16 vCPUs (AMD EPYC, Intel Xeon)."]}